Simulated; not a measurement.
{"formula": "Sc5HfIr6", "space_group": "Immm", "property": "optical response and colour of a metal", "method": {"name": "r²SCAN", "program": "dft", "known_error": "In our tests on 21 metals, its reflectance near 633 nm missed the measured one by 4 percentage points in the median, but by 19 to 28 in copper, TiN and AuAl₂, and in an earlier test by 38 in VN."}, "notes": ["The spectrum is that of independent particles, without local fields or spin–orbit coupling. The free electrons' damping isn't calculated, but taken as 0.1 eV. The transitions between bands are smeared by 0.1 eV, and their lifetimes, which would smooth peaks and dips, are left out.", "A reflectance is a flat surface's at normal incidence, and the colour is that of its mirror reflection in daylight. They and ε are means over polarisations. The film is free-standing and has that mean ε, and the sunlight is AM1.5G. The sphere is far smaller than the wavelength, and a value for a range is a mean over photon energy. The dip is the lowest clear local minimum from 390 to 750 nm, and its place is only rough.", "The lowest plasmon is taken as the first energy at which ε₁ rises through zero with an ε₂ under 2, or under 5 if that zero is sharp. The strongest peak of energy loss can lie far higher. Over 8 eV ε₁ often grazes zero, so the plasmon can be many eV wide, and another zero could have counted. Its energy hasn't been tested against measurement."], "values": {"unscreened_plasma_energy_of_free_electrons_eV": 5.15, "least_unscreened_plasma_energy_over_polarisations_eV": 3.13, "polarisation_of_plasmon_and_onset": "along a", "lowest_plasmon_eV": 13.05, "interband_onset_eV": null, "reflectance_percent": {"450 nm": 32, "550 nm": 47, "633 nm": 58, "650 nm": 60}, "permittivity_at_633_nm": {"ε1": -6.1, "ε2": 13}, "dip_in_reflectance": {"wavelength_nm": 420, "reflectance_percent": 31}, "interband_ε2": {"0.5 eV": 64, "0.75 eV": 33, "1 eV": 30, "1.25 eV": 30, "1.5 eV": 24, "2 eV": 12, "3 eV": 7.6, "5 eV": 19}, "plasmonic_quality_−ε1/ε2_at_633_nm": 0.47, "colour_CIELAB": {"L*": 74, "a*": 6, "b*": 19, "C*": 19}, "sunlight_absorbed_by_an_opaque_piece_percent": 41, "daylight_through_a_10_nm_film_percent": 41, "width_of_hyperbolic_range_eV": 0.0, "absorption_of_a_small_sphere_in_water_um2_per_um3": {"400 to 700 nm": 20, "700 to 1350 nm": 5.2}, "mean_interband_ε2_from_800_to_2500_nm": 33}, "structure": {"cell": {"a": 4.6, "b": 6.34, "c": 13.802}, "sites": [["Sc", "2a", 0, 0, 0], ["Sc", "4i", 0, 0, 0.3315], ["Sc", "4j", 0.5, 0, 0.1669], ["Hf", "2d", 0.5, 0, 0.5], ["Ir", "4h", 0, 0.2471, 0.5], ["Ir", "8l", 0, 0.2513, 0.1651]], "relaxed_in": "r²SCAN", "starting_structure": "a calculated one from the Alexandria database"}, "ground_state": {"method": "r²SCAN", "program": "dft", "energy_above_hull_meV_per_atom": 7, "magnetic_order": "none"}, "notes_on_the_results": {"notes": ["The free electrons' plasma energy is 5.15 eV (6.0 along a, 3.1 along b and 5.8 along c). The plasmon is given for light polarised along a, where the crystal conducts best. That polarisation's ε₁ first rises through zero at 2.43 eV, but with an ε₂ of 6.8 that is too damped to count as a plasmon. The lowest zero that is sharp, or has little loss, is the plasmon at 13.05 eV.", "Up to 8 eV, the mean ε₂ of the transitions between bands has a local peak of 21 at 4.6 eV. For light polarised along a, the ε₂ of the transitions between bands is already over 1 at 0.3 eV, the lowest energy that is looked at, so no onset is given. A clear window, in which it stays under 1 just above the plasmon, is looked for only where the plasmon lies under 5 eV.", "At 633 nm, depending on the polarisation, it reflects 57% along a, 60% along b and 57% along c, a contrast of 3 points.", "Between 0.5 and 5 eV, a small sphere of it in water absorbs with its most prominent peak at 2.36 eV, where its cross-section for each volume is 28 μm² per μm³ and ε is −0.96 + 7.3i for the polarisation that absorbs most. The sphere's plasmon needs ε₁ near −3.5 and a small ε₂.", "From 0.35 eV to 1.24 eV, ε₁ is negative for one polarisation and positive for another, and that is the widest of several such stretches. But to count as hyperbolic it has to be larger in size than ε₂ in both, and no such range is 0.05 eV wide. Within that stretch it comes nearest at 1.08 eV, where ε is −21 + 25i along a, 8.5 + 47i along b and −21 + 25i along c.", "The remaining notes are on the crystal's structure and ground state.", "Another structure of this formula, one from Alexandria in space group Immm too, with much the same sites, lies 7 meV per atom below the crystal."]}, "run_times": {"this_property": ["r²SCAN single point with independent-particle optics (12 atoms, 320 k-points, 160-point k-mesh for the optics, 213 bands, k·p interpolation between the k-points): 6.0 min on 4 vCPUs (AMD EPYC)."]}}